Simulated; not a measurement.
{"series": "Reduction of Mo(V) with 1 × chloride, at a net charge of q, to Mo(IV), with no proton", "what_changes": "the net charge q, by protons", "about": "These values are gathered from the members' own records, and the series may have further members that aren't given here. A pair of members is compared in the methods that have both. The methods disagree on it if two put it in opposite orders, each by more than any stated margin, and it's otherwise too close to tell if one is within that margin. Signs are counted likewise. A percentage is null where the mean size is within the margin. Agreement between methods doesn't show that they're right.", "quantities": [{"quantity": "standard potential against the hydrogen electrode, in V, with 12 outer waters", "methods_and_checks": ["Single points in def2-TZVPD and SMD water, with any CCSD(T) in a local approximation (DLPNO) and near its basis limit, on B3LYP-D4's structures and vibrations of the lowest forms that a learned potential proposed, at 25 °C. Any CCSD(T) has ωB97M-V's outer waters. All methods share their arrangements, which scatter by about 6 kJ/mol a solute, so small differences between members may be chance. Against 76 potentials that were measured, or follow from measured constants, ωB97M-V's values with 12 outer waters were 0.20 V off on average (34% of their mean size), with a mean error of +0.12. The other methods' average misses were: PBE0-D3(BJ) 0.19, r²SCAN-D4 0.31, CCSD(T) 0.08 (on 12). Between like-charged cases that differ only in the ion or the ligand, the 104 changes were off by 35% of their measured mean size, and 96% of the 83 of 0.2 V or more had the right sign. Within one oxidation state, the 46 changes were off by 14% of their measured mean size, and 100% of the 35 of 0.2 V or more had the right sign. The check of ωB97M-V, whose marks were 0.3 V, 50% and 85%, was passed."], "members": [{"member": "q = 0", "note": "[MoOCl(OH)₂(H₂O)₂] + e⁻ ⇌ [MoCl(OH)₄(H₂O)]⁻.", "ωB97M-V": -0.36, "PBE0-D3(BJ)": -0.41, "r²SCAN-D4": -0.62}, {"member": "q = −1", "note": "[MoOCl(OH)₃(H₂O)]⁻ + e⁻ ⇌ [MoCl(OH)₅]²⁻.", "ωB97M-V": -0.61, "PBE0-D3(BJ)": -0.63, "r²SCAN-D4": -0.85}], "agreement": {"margin": 0.05, "all methods": {"on_each_member's_sign": {"agree": 2, "disagree": 0}, "on_each_pair's_order": {"agree": 1, "disagree": 0}}, "PBE0-D3(BJ) against ωB97M-V": {"on_each_member's_sign": {"agree": 2, "disagree": 0}, "on_each_pair's_order": {"agree": 1, "disagree": 0}, "mean_difference": -0.035, "mean_absolute_difference_as_percent_of_the_mean_size": 7.2, "mean_absolute_difference_in_changes_between_members_as_percent_of_their_mean_size": 12.0}, "r²SCAN-D4 against ωB97M-V": {"on_each_member's_sign": {"agree": 2, "disagree": 0}, "on_each_pair's_order": {"agree": 1, "disagree": 0}, "mean_difference": -0.25, "mean_absolute_difference_as_percent_of_the_mean_size": 51.5, "mean_absolute_difference_in_changes_between_members_as_percent_of_their_mean_size": 8.0}}}, {"quantity": "standard potential against the hydrogen electrode, in V, with no outer waters", "methods_and_checks": ["Single points in def2-TZVPD and SMD water, with any CCSD(T) in a local approximation (DLPNO) and near its basis limit, on B3LYP-D4's structures and vibrations of the lowest forms that a learned potential proposed, at 25 °C. Each species' form was chosen by ωB97M-V, allowing for outer waters, and so needn't be its lowest without them, or in another method. Against 76 potentials that were measured, or follow from measured constants, ωB97M-V's values with no outer waters were 0.47 V off on average (83% of their mean size), with a mean error of +0.43. The other methods' average misses were: PBE0-D3(BJ) 0.36, r²SCAN-D4 0.27, LC-ωPBE-D3(BJ) 0.44, CCSD(T) 0.29 (on 12). Between like-charged cases that differ only in the ion or the ligand, the 104 changes were off by 29% of their measured mean size, and 99% of the 83 of 0.2 V or more had the right sign. Within one oxidation state, the 46 changes were off by 18% of their measured mean size, and 100% of the 35 of 0.2 V or more had the right sign. The check of ωB97M-V, whose marks were 0.3 V, 50% and 85%, was missed."], "members": [{"member": "q = 0", "note": "[MoOCl(OH)₂(H₂O)₂] + e⁻ ⇌ [MoCl(OH)₄(H₂O)]⁻.", "ωB97M-V": -0.39, "PBE0-D3(BJ)": -0.64, "r²SCAN-D4": -0.83, "LC-ωPBE-D3(BJ)": -0.5}, {"member": "q = −1", "note": "[MoOCl(OH)₃(H₂O)]⁻ + e⁻ ⇌ [MoCl(OH)₅]²⁻.", "ωB97M-V": -0.95, "PBE0-D3(BJ)": -1.24, "r²SCAN-D4": -1.42, "LC-ωPBE-D3(BJ)": -1.05}], "agreement": {"margin": 0.05, "all methods": {"on_each_member's_sign": {"agree": 2, "disagree": 0}, "on_each_pair's_order": {"agree": 1, "disagree": 0}}, "PBE0-D3(BJ) against ωB97M-V": {"on_each_member's_sign": {"agree": 2, "disagree": 0}, "on_each_pair's_order": {"agree": 1, "disagree": 0}, "mean_difference": -0.27, "mean_absolute_difference_as_percent_of_the_mean_size": 40.3, "mean_absolute_difference_in_changes_between_members_as_percent_of_their_mean_size": 7.1}, "r²SCAN-D4 against ωB97M-V": {"on_each_member's_sign": {"agree": 2, "disagree": 0}, "on_each_pair's_order": {"agree": 1, "disagree": 0}, "mean_difference": -0.455, "mean_absolute_difference_as_percent_of_the_mean_size": 67.9, "mean_absolute_difference_in_changes_between_members_as_percent_of_their_mean_size": 5.4}, "LC-ωPBE-D3(BJ) against ωB97M-V": {"on_each_member's_sign": {"agree": 2, "disagree": 0}, "on_each_pair's_order": {"agree": 1, "disagree": 0}, "mean_difference": -0.105, "mean_absolute_difference_as_percent_of_the_mean_size": 15.7, "mean_absolute_difference_in_changes_between_members_as_percent_of_their_mean_size": 1.8}}}]}